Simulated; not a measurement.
{"formula": "Pd5PtSn2", "space_group": "Pbam", "property": "electric field gradients and quadrupole couplings", "method": {"name": "r²SCAN", "program": "our DFT code", "known_error": "These runs use's own PAW data, which differ from the ground state's."}, "notes": ["The gradients are for atoms at rest. Vzz is the tensor's principal value of largest size. A coupling is the size of eQVzz/h, for the isotope's tabulated quadrupole moment Q (Stone, IAEA, INDC(NDS)-0833, 2021). A site's number counts its element's sites in the structure's order.", "Spin–orbit coupling is left out, which can move the gradients at and beside Pt and Sn. In our tests it moved some heavy elements' by next to nothing, and Bi's in Bi₂Se₃ by over half.", "We haven't compared a gradient at Pt with measurement, so the known error doesn't cover it."], "caution": "Some of these results are doubtful; see the notes after them.", "structure": {"cell": {"a": 5.667, "b": 11.337, "c": 4.001}, "sites": [["Pd", "2a", 0, 0, 0], ["Pd", "4g", 0.0037, 0.2504, 0], ["Pd", "4h", 0.2466, 0.8741, 0.5], ["Pt", "2c", 0, 0.5, 0], ["Sn", "4h", 0.248, 0.6246, 0.5]], "relaxed_in": "r²SCAN", "starting_structure": "a calculated one from the Alexandria database"}, "values": {"sites": {"Pd1": {"Vzz_1e21_V_per_m2": -7.91, "asymmetry": 0.04, "isotope": "105Pd", "quadrupole_coupling_size_MHz": 126, "highest_NQR_line_MHz": 37.9}, "Pd2": {"Vzz_1e21_V_per_m2": -8.0, "asymmetry": 0.0, "isotope": "105Pd", "quadrupole_coupling_size_MHz": 128, "highest_NQR_line_MHz": 38.3}, "Pd3": {"Vzz_1e21_V_per_m2": -8.0, "asymmetry": 0.04, "isotope": "105Pd", "quadrupole_coupling_size_MHz": 128, "highest_NQR_line_MHz": 38.3}, "Pt": {"Vzz_1e21_V_per_m2": -18.6, "asymmetry": 0.0, "Vzz_axis": "at 90° to its shortest bond (to Sn)"}, "Sn": {"Vzz_1e21_V_per_m2": 0.2, "asymmetry": 0.4}}}, "ground_state": {"method": "r²SCAN", "program": "our DFT code", "energy_above_hull_meV_per_atom": 0, "magnetic_order": "none"}, "notes_on_the_results": {"notes": ["Among the atoms of Pt, Vzz lies along 2 different directions.", "By Löwdin's projections in our DFT code, Pt's d orbitals hold 9.11 electrons, and dxy + dx²−y² − (dxz + dyz)/2 − dz² is −0.06, with z along the axis of Vzz. These counts move charge from anions to cations, so they compare only between sites with like neighbours, and to about 0.03 electron. A positive imbalance makes Vzz more positive, but uneven p orbitals, which aren't counted, often outweigh it.", "The gradient at Pd1, Pd2, Pd3 and Pt is what is left of large parts that cancel. In our repeats of gradients over 0.3 × 10²¹ V/m² that passed our other checks, our DFT code's and VASP's sizes differed by over a quarter at 3 of 36 sites of Pd.", "At Pd1, Pd2, Pd3 and Sn, a coarser mesh of k-points may change the gradient by up to a quarter, or by 0.04 × 10²¹ V/m² where it is small."]}, "run_times": {"this_property": ["Our DFT code, r²SCAN single point with electric field gradients (16 atoms, 704 k-points): 2.1 min on 4 vCPUs (Intel Xeon).", "Our DFT code, r²SCAN single point with electric field gradients on a coarser k-mesh as a check (16 atoms, 324 k-points): 80 s on 4 vCPUs (Intel Xeon).", "Our DFT code, r²SCAN single point (16 atoms, 324 k-points): 24 s on 16 vCPUs (AMD EPYC).", "Together these used 20 vCPU-minutes."]}}